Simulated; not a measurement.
{"formula": "C24H24BN", "space_group": "I-42m", "property": "band gap", "method": {"name": "HSE06, without phonons or spin–orbit coupling, but for the values that name the coupling", "program": "dft", "known_error": "In our tests on crystals of molecules or rare-gas atoms, HSE06's gap was 2 to 4.6 eV narrower than our G₀W₀'s and 3.8 narrower than one measured band gap, though 0.3 above one edge of absorption."}, "notes": ["HSE06's band edges were sought on its k-mesh, at points where the ground state's bands lie at or near their edges, and where its own levels pointed to a narrower gap. So a place that symmetry doesn't fix is usually taken from those bands, and is only rough.", "Coordinates of k are in the reciprocal axes of the conventional cell."], "structure": {"cell": {"a": 11.035, "c": 7.994}, "sites": [["C", "8i", 0.0824, 0.0824, 0.1265], ["C", "8i", 0.2104, 0.2104, 0.3808], ["C", "16j", 0.0398, 0.1925, 0.1925], ["C", "16j", 0.1021, 0.2557, 0.3166], ["H", "8i", 0.0533, 0.0533, 0.4255], ["H", "8i", 0.2422, 0.2422, 0.98], ["H", "16j", 0.0458, 0.2286, 0.8518], ["H", "16j", 0.065, 0.3397, 0.3654], ["B", "2a", 0, 0, 0], ["N", "2b", 0, 0, 0.5]], "relaxed_in": "r²SCAN+rVV10", "starting_structure": "a measured one from the Crystallography Open Database"}, "values": {"band_gap_eV": 4.8, "gap_type": "indirect", "valence_top_at": "near k = (0.67, 0.33, 0.33)", "conduction_bottom_at": "near k = (0, 0, 0.34)", "least_direct_gap_eV": 4.86, "least_direct_gap_at": "near k = (0.03, 0, 0.46)", "band_gap_with_spin_orbit_eV": 4.8}, "ground_state": {"method": "r²SCAN+rVV10", "program": "dft", "energy_above_hull_meV_per_atom": 188, "band_gap_eV": 4.03, "magnetic_order": "none"}, "notes_on_the_results": {"notes": ["Spin–orbit coupling doesn't change the gap in r²SCAN on this structure, and so is taken not to change HSE06's."]}, "run_times": {"this_property": ["HSE06 single point with band energies (50 atoms, 3×3×3 k-mesh, bands at 6 k-points): 40 s on 16 vCPUs (AMD EPYC).", "r²SCAN single point (50 atoms, 3×3×3 k-mesh): 12 s on 4 vCPUs (AMD EPYC).", "r²SCAN single point (50 atoms, 96 k-points): 12 s on 16 vCPUs (AMD EPYC).", "r²SCAN single point with band energies, 2 runs (50 atoms, 3×3×3 k-mesh): 16 s (bands at 40 k-points) and 17 s (bands at 32 k-points) on 16 vCPUs (AMD EPYC).", "r²SCAN+SOC single point with band energies (50 atoms, 3×3×3 k-mesh, with a search for the band edges over many further k-points): 44 s on 16 vCPUs (AMD EPYC).", "Together these used 35 vCPU-minutes.", "Of these, the runs added for a study of the band edges with spin–orbit coupling (methods run: r²SCAN, r²SCAN+SOC) used 25 vCPU-minutes.", "A calculation may also rest on runs that weren't added for it."]}}